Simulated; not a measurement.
{"formula": "BiAl(BO3)2", "space_group": "C2", "property": "band gap under pressure", "method": {"name": "r²SCAN, from cells of slightly less and more volume with the shape and atoms relaxed, at 0 K", "program": "dft", "known_error": "In our tests of r²SCAN on nine mostly stiff crystals without moments, the gap's dE/d ln V was on average 1.0 eV from the measured one and its dE/dP 7 meV per GPa, though a soft crystal's error per GPa can be many times that."}, "notes": ["The slopes leave out spin–orbit coupling, which can change them.", "The remaining notes are on the crystal's structure and ground state.", "With spin–orbit coupling a gap in r²SCAN is usually too narrow, so it needn't be nearer the real one than the gap without."], "caution": "Some of these results are doubtful; see the notes after them.", "values": {"gap_slope_with_pressure_meV_per_GPa": -41.5, "gap_slope_with_log_volume_eV": 0.5, "least_direct_gap_slope_with_log_volume_eV": -1.36, "hydrostatic_bulk_modulus_GPa": 12.0}, "structure": {"cell": {"a": 7.521, "b": 5.416, "c": 6.883, "beta": 105.89}, "sites": [["Bi", "2a", 0, 0, 0], ["Al", "2b", 0, 0.7325, 0.5], ["B", "4c", 0.2474, 0.5785, 0.2807], ["O", "4c", 0.1011, 0.9245, 0.7102], ["O", "4c", 0.1571, 0.5525, 0.4228], ["O", "4c", 0.2059, 0.7332, 0.1169]], "relaxed_in": "r²SCAN", "starting_structure": "a calculated one, made by putting other elements into a structure from the Materials Project or the Crystallography Open Database and relaxing it with the learned potential PET-OMat"}, "ground_state": {"method": "r²SCAN", "program": "dft", "energy_above_hull_meV_per_atom": 26, "band_gap_eV": 4.64, "band_gap_with_spin_orbit_eV": 4.28, "magnetic_order": "none"}, "notes_on_the_results": {"notes": ["With 2% less and more volume (steps of 0.02 in ln V), and the shape and atoms relaxed, the pressure changes by +0.23 and −0.25 GPa, which is a bulk modulus of 12.0 GPa. Each 1% of volume changes a by −0.41%, b by 1.20% and c by 0.25%, and the angles too.", "The r²SCAN gap changes by −10 meV when squeezed and by +10 meV when stretched, so dE/d ln V is 0.50 eV and dE/dP is −41.5 meV per GPa.", "The least direct gap changes by +26 meV when squeezed and by −28 meV when stretched, so its dE/d ln V is −1.36 eV and its dE/dP is 113.2 meV per GPa.", "A slope of under 1 eV in the volume is within the method's error, so even its sign is unsure.", "The remaining notes are on the crystal's structure and ground state.", "Without spin–orbit coupling, a wide gap in r²SCAN of an oxide of Bi is typically within about 10% of the measured edge of absorption."]}, "run_times": {"this_property": ["r²SCAN relaxation in a fixed cell, 9 runs (10 atoms, 300 k-points): from 10 s (2 steps) to 21 s (4 steps) on 16 vCPUs (AMD EPYC), summing to 2.4 min.", "r²SCAN single point with band energies, 3 runs (10 atoms, 75 k-points, bands at 68 k-points): 14 to 17 s each on 4 vCPUs (AMD EPYC), summing to 47 s.", "Together these used 42 vCPU-minutes."]}}